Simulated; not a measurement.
{"formula": "CsTlCdSe2", "space_group": "C2/m", "property": "relaxed structure and formation energy", "method": {"name": "r²SCAN+rVV10", "program": "our DFT code"}, "notes": ["A learned potential took the relaxation's first steps, and DFT finished it. No distortion of lower symmetry was looked for, except any that an order of spins or orbitals brings, so the crystal may be unstable against one.", "The values with spin–orbit coupling rest on a further run, with no atom moved. All the others leave it out. In our tests on six compounds, our DFT code and VASP differed by 0.01 eV per atom on average in the coupling's effect on the formation energy.", "The hull is built from a list of measured and predicted phases of these elements, in the same method. Most of those were relaxed by a learned potential and then loosely by DFT, which in a few left the potential's cell as it was.", "Without spin–orbit coupling, which lowers free atoms of Tl, Pb, Bi and Po, the cohesive energy is too high.", "A label such as Se1 counts that element's sites, in the structure's order.", "The formation energy is relative to bcc Cs, hcp Tl, hcp Cd and trigonal Se.", "Our list of phases has no other structure of this formula, so none was compared.", "The gap in r²SCAN+rVV10 is typically 20 to 30% too narrow, by our tests."], "structure": {"cell": {"a": 18.002, "b": 4.437, "c": 9.841, "beta": 119.33}, "sites": [["Cs", "4i", 0.2274, 0, 0.2209], ["Tl", "4i", 0.4466, 0, 0.1139], ["Cd", "4i", 0.0712, 0, 0.4428], ["Se", "4i", 0.1039, 0, 0.7401], ["Se", "4i", 0.3747, 0, 0.6311]], "relaxed_in": "r²SCAN+rVV10", "before_relaxation": {"source": "a calculated one from the Alexandria database", "space_group": "C2/m", "cell": {"a": 18.562, "b": 4.532, "c": 10.109, "beta": 118.51}, "sites": [["Cs", "4i", 0.2347, 0, 0.246], ["Tl", "4i", 0.4394, 0, 0.1162], ["Cd", "4i", 0.066, 0, 0.4343], ["Se", "4i", 0.1041, 0, 0.7307], ["Se", "4i", 0.383, 0, 0.6441]]}}, "values": {"formation_energy_eV_per_atom": -0.876, "energy_above_hull_meV_per_atom": 32, "cohesive_energy_eV_per_atom": 2.85, "band_gap_eV": 1.66, "gap_is_direct": false, "least_direct_gap_eV": 2.06, "density_g_per_cm3": 5.89, "volume_Å3_per_atom": 34.26, "magnetic_order": "none", "formation_energy_with_spin_orbit_eV_per_atom": -0.858, "band_gap_with_spin_orbit_eV": 1.58, "least_direct_gap_with_spin_orbit_eV": 1.95, "dimensions_of_bonding": 3, "is_polar": false, "nearest_neighbours_Å": {"Cd–Se": 2.66, "Tl–Se": 2.96, "Cs–Se": 3.58}, "neighbours": {"Cs": "6 Se (5 at 3.58 to 3.63 and 1 at 4.13 Å) and 2 Tl at 3.93 Å", "Tl": "3 Se (1 at 2.96 and 2 at 3.02 Å) and 1 Tl at 3.60 Å [TlSe₃, with angles of 93 and 95°]", "Cd": "4 Se (2 at 2.66, 1 at 2.69 and 1 at 2.76 Å) and 1 Cd at 3.26 Å [CdSe₄ tetrahedron, angles 106 to 113°]", "Se1": "2 Cd at 2.69 and 2.76 Å, 2 Tl at 3.02 Å and 3 Cs (2 at 3.63 and 1 at 4.13 Å)", "Se2": "2 Cd at 2.66 Å (113° apart), 1 Tl at 2.96 Å and 3 Cs (1 at 3.58 and 2 at 3.61 Å)"}, "shortest_distances_of_other_pairs_Å": {"Tl–Cd": 3.65}, "lowest_mixture_of_other_formulas": [{"formula": "Cs2Cd3Se4", "space_group": "Ibam", "share_of_atoms": 0.45, "formation_energy_eV_per_atom": -1.053, "structure_is_by_analogy": true}, {"formula": "Tl2Se", "space_group": "P3", "share_of_atoms": 0.3, "formation_energy_eV_per_atom": -0.424, "structure_is_by_analogy": true}, {"formula": "Cs2CdSe2", "space_group": "Ibam", "share_of_atoms": 0.25, "formation_energy_eV_per_atom": -1.226, "structure_is_from": "OQMD"}], "energy_above_that_mixture_meV_per_atom": 32}, "notes_on_the_results": {"notes": ["Through its 3 Se, Tl shares edges with 2 Cd, and corners with 2 Tl (Tl–Se–Tl 95°) and 2 Cd. Through its 4 Se, Cd shares edges with 2 Tl and 1 Cd, and corners with 2 Tl and 2 Cd (Cd–Se–Cd 113°). That count leaves out Cs.", "The crystal's strongest bonds, judged by their lengths, formed layers before its relaxation, and now form a three-dimensional network. A bond that joins them, Cs–Tl, has shortened from 4.21 to 3.93 Å.", "No moments survive from a start with parallel spins.", "The band gap is indirect, from the zone-boundary point k = (0, 0, 0.5) to a point near k = (0.01, 0.47, 0.5). The least direct gap lies at the zone-boundary point k = (1, 0, −0.5). Here k is in the reciprocal axes of the conventional cell."], "on_the_method": {"known_error": "On compounds with a large volume per atom in our tests, it missed measured formation enthalpies by 0.06 eV per atom and volumes by 1.7% on average. Its competing phases and elements may have used any of our builds. Put on one zero, their energies agreed within 0.13 meV per atom in nine of ten, but about one magnetic run in fifty ended in another state."}}, "run_times": {"relaxation_and_ground_state": ["The learned potential PET-MAD, first guess at the structure, which DFT may not use (10 atoms): 8 s on 4 vCPUs (AMD EPYC).", "Our DFT code, r²SCAN+rVV10 single point, 2 runs (10 atoms): 12 s (24 k-points) and 21 s (36 k-points, spin-polarised) on 4 vCPUs (Intel Xeon).", "Our DFT code, r²SCAN+rVV10 single point (10 atoms, 120 k-points): 9 s on 16 vCPUs (Intel Xeon).", "Our DFT code, r²SCAN+rVV10 relaxation (10 atoms, 36 k-points, 7 steps): 15 s on 16 vCPUs (Intel Xeon).", "Our DFT code, r²SCAN+rVV10 single point with band energies, 2 runs (10 atoms, 36 k-points): 6 s (bands at 56 k-points) and 22 s (bands at 86 k-points) on 16 vCPUs.", "Our DFT code, r²SCAN+rVV10 single point with band energies, 2 runs (10 atoms, 36 k-points): 18 s (bands at 15 k-points) and 36 s (bands at 26 k-points) on 4 vCPUs (Intel Xeon).", "Our DFT code, r²SCAN+rVV10+SOC single point with band energies (10 atoms, 24 k-points, bands at 11 k-points): 7 s on 16 vCPUs (AMD EPYC).", "Together these used 22 vCPU-minutes."]}}